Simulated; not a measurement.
{"formula": "Y3Al5O12", "space_group": "Ia-3d", "property": "relaxed structure and ground state", "method": {"name": "r²SCAN+rVV10", "program": "dft", "in_general": "The crystal is relaxed with density functional theory in a plane-wave PAW code, using r²SCAN+rVV10, with spin. That is r²SCAN, a meta-GGA functional, with the nonlocal rVV10 term for dispersion forces. DFT starts from a learned potential's guess (PET-MAD or PET-OMat) where that lies near the starting structure, and from the starting structure too where the guess goes far. A few collinear magnetic orders are tried wherever a moment survives, and the relaxation keeps the starting symmetry unless such an order lowers it. All this is at 0 K, for perfectly ordered crystals, without zero-point energy, spin–orbit coupling or a Hubbard U."}, "structure": {"cell": {"a": 11.984}, "sites": [["Y", "24c", 0.125, 0, 0.25], ["Al", "16a", 0, 0, 0], ["Al", "24d", 0.375, 0, 0.25], ["O", "96h", 0.0308, 0.0507, 0.6488]], "relaxed_in": "r²SCAN+rVV10", "starting_structure": "a measured one from the Crystallography Open Database", "before_relaxation": {"space_group": "Ia-3d", "cell": {"a": 12}, "sites": [["Y", "24c", 0.125, 0, 0.25], ["Al", "16a", 0, 0, 0], ["Al", "24d", 0.375, 0, 0.25], ["O", "96h", 0.0303, 0.0506, 0.6488]]}}, "values": {"volume_Å3_per_atom": 10.76, "density_g_per_cm3": 4.58, "formation_energy_eV_per_atom": -3.635, "cohesive_energy_eV_per_atom": 6.93, "band_gap_eV": 5.06, "least_direct_gap_eV": 5.06, "magnetic_order": "none"}, "measured": ["Measured at an unlisted temperature: a = 12.000 Å (Dobrzycki et al., Inorganic Chemistry, 2004; COD 4312143). The relaxed volume is 0.4% smaller. In the measured cell, the relaxed fractional coordinates put every atom within 0.01 Å of its measured place."], "notes_on_the_results": {"notes": ["Relaxed Y₃Al₅O₁₂: space group Ia-3d, 80 atoms in the primitive cell, 10.76 Å³ per atom, 4.58 g/cm³", "Neighbours: Y has 8 O (4 at 2.31 and 4 at 2.43 Å). Al1 has 6 O at 1.92 Å [AlO₆ octahedron, angles 87 to 93°]. Al2 has 4 O at 1.76 Å [AlO₄ tetrahedron, angles 100 to 114°]. O has 2 Al at 1.76 and 1.92 Å (131° apart) and 2 Y at 2.31 and 2.43 Å. The shortest Y–Al distance is 3.00 Å, Al–Al 3.35 Å and Y–Y 3.67 Å.", "Formation energy: −3.635 eV per atom, from hcp Y (space group P6_3/mmc, ferromagnetic in r²SCAN+rVV10, unlike the real metal; the moments lower it by about 40 meV per atom), fcc Al (space group Fm-3m) and O₂ molecules.", "Magnetism: no moments survive from a start with parallel spins.", "Band gap (r²SCAN+rVV10): 5.06 eV, direct, at Γ."]}, "run_times": {"this_calculation": ["The learned potential PET-MAD, first guess at the structure, which DFT may not use (80 atoms): 15 s on 4 vCPUs (AMD EPYC).", "r²SCAN+rVV10 single point, 2 runs (80 atoms): 9 s (4×4×4 k-mesh) and 14 s (3×3×3 k-mesh, spin-polarised) on 16 vCPUs (AMD EPYC).", "r²SCAN+rVV10 relaxation (80 atoms, 3×3×3 k-mesh, 5 steps): 15 s on 16 vCPUs (Intel Xeon).", "r²SCAN+rVV10 single point with band energies, 3 runs (80 atoms, 3×3×3 k-mesh): from 10 s (bands at 2 k-points) to 25 s (bands at 8 k-points) on 16 vCPUs (Intel Xeon), summing to 47 s.", "Together these used 24 vCPU-minutes."]}}